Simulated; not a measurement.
{"formula": "YAl3(BO3)4", "space_group": "R32", "property": "the elastic constants, and the bulk, shear and Young's moduli, in a hybrid", "method": {"name": "small strains in a hybrid, starting from the crystal as relaxed in r²SCANh", "program": "dft", "run_in": "r²SCANh", "as_run": ["The DFT code strained the relaxed crystal in r²SCANh. Its stresses are corrected for a coarse k-mesh by runs of r²SCAN."], "by_quantity": ["bulk modulus: r²SCANh, Hill's mean"], "in_general": "The crystal is strained slightly along each independent direction, in the hybrid that relaxed it and its own magnetic order. Each cell's atoms are relaxed on a coarse k-mesh, and r²SCAN's change of stress on a fine one corrects for that, except in a magnetic or correlated insulator, or where a strain nearly closes r²SCAN's gap. The moduli are Hill's means at 0 K. The DFT code relaxes the crystal and each strained cell's atoms, and gives the stresses. Our own scripts combine them and fit the constants."}, "notes": ["The DFT code strained the relaxed crystal in r²SCANh. Its stresses are corrected for a coarse k-mesh by runs of r²SCAN."], "structure": {"cell": {"a": 9.264, "c": 7.209}, "sites": [["Y", "3a", 0, 0, 0], ["Al", "9d", 0.444, 0, 0], ["B", "3b", 0, 0, 0.5], ["B", "9e", 0.5571, 0, 0.5], ["O", "9e", 0.1488, 0, 0.5], ["O", "9e", 0.4088, 0, 0.5], ["O", "18f", 0.0333, 0.816, 0.188]], "relaxed_in": "r²SCANh", "starting_structure": "a calculated one from the Materials Project"}, "values": {"bulk_modulus_in_GPa": 210, "shear_modulus_in_GPa": 93, "Young's_modulus_in_GPa": 244}, "notes_on_the_results": {"notes": ["Elastic constants in GPa (atoms relaxed under strains of about 1%, x along a and y in the plane of a and b): C₁₁ = 426, C₁₂ = 218, C₁₃ = 101, C₃₃ = 281, C₄₄ = 77.3, C₁₄ = 25.8.", "A polycrystal, by Hill's mean: bulk modulus 210 GPa, shear modulus 93.4 GPa, Young's modulus 244 GPa, Poisson's ratio 0.31.", "Held at the hybrid's lattice and not its own, and with its atoms relaxed, r²SCAN gives a bulk modulus of 211 GPa and a shear modulus of 91.9 GPa."]}, "run_times": {"this_calculation": ["r²SCAN relaxation in a fixed cell for the elastic constants, 5 runs (20 atoms, 100 k-points): from 9 s (4 steps) to 16 s (5 steps) on 16 vCPUs, summing to 59 s.", "r²SCANh relaxation in a fixed cell for the elastic constants, 4 runs (20 atoms, 3×3×3 k-mesh): from 12 s to 13 s (both of those: 4 steps) on 16 vCPUs (AMD EPYC), summing to 50 s.", "r²SCAN single point for the elastic constants, 8 runs (20 atoms): from 5 s (3×3×3 k-mesh) to 11 s (100 k-points) on 4 vCPUs (AMD EPYC), summing to 61 s.", "Together these used 33 vCPU-minutes."]}}